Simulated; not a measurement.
{"formula": "AgMn(SeO4)2", "space_group": "C2/m", "property": "Bader charges", "method": {"name": "r²SCAN, with Bader's analysis of the density", "program": "our DFT code", "known_error": "In our tests on over 100 crystals, our DFT code's and VASP's mean charges of an element differed by 0.01 e in the median, and by about 0.3 e at most, in perchlorates, where our DFT code's match a calculation with all the electrons."}, "notes": ["Sites are numbered by element in the order of the structure's list, and are given only where an element's atoms differ by 0.05 e or more.", "A Bader charge is not an oxidation state: in a salt it's usually smaller, and in an alloy it also counts how the atoms share the space.", "Our own script averages the atoms' charges, and gives any maximum of the density on a bond between two like atoms of a non-metal or metalloid to those atoms.", "The remaining notes are on the crystal's structure and ground state.", "r²SCAN can choose the wrong magnetic order, or give one to a crystal that really has none."], "caution": "The crystal's structure or ground state is in some doubt; see the notes after the results.", "structure": {"cell": {"a": 7.993, "b": 5.551, "c": 7.284, "beta": 93.92}, "sites": [["Ag", "2a", 0, 0, 0], ["Mn", "2c", 0, 0, 0.5], ["Se", "4i", 0.3682, 0, 0.7259], ["O", "4i", 0.2342, 0, 0.5383], ["O", "4i", 0.2853, 0, 0.9217], ["O", "8j", 0.0136, 0.2566, 0.2935]], "relaxed_in": "r²SCAN", "starting_structure": "a calculated one, made by putting other elements into a structure from the Materials Project or the Crystallography Open Database and relaxing it with the learned potential PET-OMat"}, "values": {"mean_charges_e": {"Ag": 0.82, "Mn": 1.92, "Se": 2.97, "O": -1.08}, "charges_of_unlike_sites_e": {"O1": -1.08, "O2": -1.04, "O3": -1.11}, "mean_basin_volumes_Å3": {"Ag": 19.0, "Mn": 7.8, "Se": 8.4, "O": 14.6}}, "ground_state": {"method": "r²SCAN", "program": "our DFT code", "energy_above_hull_meV_per_atom": 67, "magnetic_order": "antiferromagnetic"}, "notes_on_the_results": {"notes": ["The remaining notes are on the crystal's structure and ground state.", "Without a U, the gap in r²SCAN of a compound with moments on an open d shell can be several times too narrow."]}, "run_times": {"this_property": ["Our DFT code, r²SCAN single point with Bader charges (24 atoms, 128 k-points, spin-polarised): 54 s on 16 vCPUs (AMD EPYC)."]}}